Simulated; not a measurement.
{"formula": "CaRh3GaSi", "space_group": "P-6m2", "property": "relaxed structure and formation energy", "method": {"name": "r²SCAN", "program": "dft", "known_error": "On alloys and other crystals with few anions or none in our tests, it missed measured formation enthalpies by 0.05 eV per atom and volumes by 1.5% on average. Its competing phases and elements may have used any of our builds. Put on one zero, their energies agreed within 0.13 meV per atom in nine of ten, but about one magnetic run in fifty ended in another state."}, "notes": ["A learned potential took the relaxation's first steps, and DFT finished it. No distortion of lower symmetry was looked for, except any that an order of spins or orbitals brings, so the crystal may be unstable against one.", "The hull is built from a list of measured and predicted phases of these elements, in the same method. Most of those were relaxed by a learned potential and then loosely by DFT, which in a few left the potential's cell as it was.", "In our tests the cohesive energies of 22 transition metals missed by 0.4 eV per atom on average, and a compound carries its elements' errors in proportion.", "The states at the Fermi level are averaged over about 0.1 eV.", "The formation energy is relative to fcc Ca, fcc Rh, α-Ga and diamond Si.", "Our list of phases has no other structure of this formula, so none was compared."], "structure": {"cell": {"a": 5.644, "c": 3.615}, "sites": [["Ca", "1a", 0, 0, 0], ["Rh", "3k", 0.5043, 0.4957, 0.5], ["Ga", "1c", "1/3", "2/3", 0], ["Si", "1e", "2/3", "1/3", 0]], "relaxed_in": "r²SCAN", "before_relaxation": {"source": "a calculated one from the Open Quantum Materials Database", "space_group": "P-6m2", "cell": {"a": 5.684, "c": 3.66}, "sites": [["Ca", "1a", 0, 0, 0], ["Rh", "3k", 0.5042, 0.4958, 0.5], ["Ga", "1c", "1/3", "2/3", 0], ["Si", "1e", "2/3", "1/3", 0]]}}, "values": {"formation_energy_eV_per_atom": -0.835, "energy_above_hull_meV_per_atom": 13, "cohesive_energy_eV_per_atom": 5.15, "band_gap_eV": 0.0, "states_at_fermi_level_per_eV_per_atom": 0.43, "unenhanced_sommerfeld_coefficient_mJ_per_K2_per_mol_of_atoms": 1.02, "density_g_per_cm3": 7.44, "volume_Å3_per_atom": 16.62, "magnetic_order": "none", "dimensions_of_bonding": 3, "is_polar": false, "nearest_neighbours_Å": {"Rh–Si": 2.41, "Rh–Ga": 2.46, "Ca–Si": 3.26}, "neighbours": {"Ca": "3 Si at 3.26 Å, 3 Ga at 3.26 Å, 12 Rh at 3.35 Å and 2 Ca at 3.62 Å", "Rh": "2 Si at 2.41 Å, 2 Ga at 2.46 Å, 4 Rh (2 at 2.75 and 2 at 2.90 Å) and 4 Ca at 3.35 Å", "Ga": "6 Rh at 2.46 Å, 3 Si at 3.26 Å and 3 Ca at 3.26 Å", "Si": "6 Rh at 2.41 Å, 3 Ca at 3.26 Å and 3 Ga at 3.26 Å"}, "shortest_distances_of_other_pairs_Å": {"Ga–Ga": 3.62, "Si–Si": 3.62}, "lowest_mixture_of_other_formulas": [{"formula": "Ca5Rh19Si12", "space_group": "P-62m", "share_of_atoms": 0.5, "formation_energy_eV_per_atom": -0.978, "structure_is_by_analogy": true}, {"formula": "Ca2Rh5Ga3", "space_group": "R-3m", "share_of_atoms": 0.347, "formation_energy_eV_per_atom": -0.695, "structure_is_by_analogy": true}, {"formula": "CaRh2Ga2", "space_group": "I4/mmm", "share_of_atoms": 0.139, "formation_energy_eV_per_atom": -0.777, "structure_is_from": "OQMD"}, {"formula": "RhGa", "space_group": "Pm-3m", "share_of_atoms": 0.014, "formation_energy_eV_per_atom": -0.727, "structure_is_from": "the Materials Project"}], "energy_above_that_mixture_meV_per_atom": 13}, "notes_on_the_results": {"notes": ["No lower state came from starting with parallel spins."]}, "run_times": {"relaxation_and_ground_state": ["The learned potential PET-MAD, first guess at the structure, which DFT may not use (6 atoms): 11 s on 4 vCPUs (AMD EPYC).", "r²SCAN single point, 5 runs (6 atoms): from 5 s (112 k-points, spin-polarised) to 14 s (1,134 k-points) on 4 vCPUs (AMD EPYC), summing to 50 s.", "r²SCAN relaxation (6 atoms, 490 k-points, 5 steps): 12 s on 4 vCPUs (AMD EPYC).", "r²SCAN relaxation (6 atoms, 1,134 k-points, 5 steps): 8 s on 16 vCPUs (AMD EPYC).", "r²SCAN single point with band energies (6 atoms, 539 k-points, bands at 190 k-points): 15 s on 4 vCPUs (AMD EPYC).", "Together these used 8.0 vCPU-minutes."]}}